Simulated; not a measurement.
{"material": "amorphous Ta₀.₆Sc₀.₄O₂.₁ on GaN", "family": "amorphous insulators on GaN and silicon carbide", "design": {"channel": "GaN", "host": "Ta", "guest": "Sc", "share": 0.4, "nitrogen": 0}, "what": "one periodic stack of amorphous Ta₀.₆Sc₀.₄O₂.₁ and GaN(0001), with two interfaces", "formula": "Ga120Sc14Ta20H18N120O80", "method": "Quenched from the melt with the learned potential PET-MAD, and partly relaxed in r²SCAN with the channel's inner planes held. The barriers use this stack's line-up, HSE06 edges for the channel, and dielectric-dependent PBE0 edges for the vibrating glass. The channel is two mirrored halves, whose backs are capped with hydrogen and face each other across a gap.", "check_against_measurements": {"summary": "Barriers for holes were compared with 18 photoemission values from three groups, mostly of simple oxides on GaN. A change of insulator within one group's values was 0.63 eV off, against 1.03 eV for predicting no change, but among the metal oxides alone it was hardly better than predicting no change. Barriers for electrons failed the same check (1.6 eV off, no better than no change), and oxynitrides, the interface's own dipole and the other properties are unchecked.", "properties": {"barrier for holes": {"bar": "missed, with an error in a change of 0.63 eV, where 0.5 was allowed and predicting no change gives 1.03", "least_change_taken_as_resolved": "0.65 eV"}}, "failed": {"barrier for electrons": "an error in a change of 1.63 eV, against a bar of 0.50 and 1.60 for predicting no change"}}, "known_limit": "Against 12 measured cases on GaN and SiC, ten of this method's conduction edges were within about 0.8 eV, as often high as low. MgO's was about 3 eV too low, and that of an oxide of Al and Ti 1.5 eV too high. So a change in the barrier for electrons between insulators was no better than predicting none.", "caveats": ["By our own rule, a cell is partly crystallised if its cations' strongest Bragg peak is over half a perfect crystal's. Glassy ones have 0.15 to 0.4 of it, and some lie between.", "The hybrid's gaps of these glasses can miss those of real films by about 2 eV either way. Silica's is 9.9 eV against a measured 8.9 (Afanas'ev and Stesmans, 2000), and MgO's barriers on GaN are 2.3 eV for holes and 0.1 for electrons, against a measured 1.2 and 2.8 (Supardan and colleagues, 2019)."], "against_photoemission": "This very pair wasn't compared. In the check's Ta₂O₅ on GaN, the insulator's conduction edge over the channel's valence edge is 0.78 eV above one group's measured value, and the barrier for holes is 0.44 eV above one group's measured value. This design may miss by another amount.", "quench_ps": 13.8, "partly_crystallised": false, "strongest_bragg_peak_of_the_cations": 0.418, "barriers_ev": {"electrons": 1.26, "holes": 1.471}, "r2scan_gap_at_one_k_point_ev": 2.344, "largest_force_left_ev_angstrom": 0.047, "structure_from_learned_potential": {"lattice_angstrom": [[9.567, 5.524, 0.0], [-9.567, 5.524, 0.0], [0.0, 0.0, 46.1]], "sites_fractional": [["Ga", 0.0045, 0.5056, 0.609], ["Ga", 0.1704, 0.8421, 0.6104], ["Ga", 0.0012, 0.0029, 0.6093], ["Ga", 0.1649, 0.3366, 0.6077], ["Ga", 0.3331, 0.6718, 0.6097], ["Ga", 0.3322, 0.1697, 0.6091], ["Ga", 0.4996, 0.5048, 0.6069], ["Ga", 0.6675, 0.8367, 0.6083], ["Ga", 0.5033, 0.01, 0.6095], ["Ga", 0.6692, 0.3385, 0.6057], ["Ga", 0.8337, 0.6715, 0.6062], ["Ga", 0.8344, 0.1677, 0.608], ["N", 0.1693, 0.6749, 0.5951], ["N", 0.3353, 0.005, 0.595], ["N", 0.1666, 0.1701, 0.5952], ["N", 0.331, 0.5041, 0.5948], ["N", 0.5007, 0.8391, 0.5958], ["N", 0.498, 0.3366, 0.5943], ["N", 0.6661, 0.6704, 0.5938], ["N", 0.835, 0.0007, 0.5943], ["N", 0.6701, 0.1703, 0.5941], ["N", 0.8375, 0.5051, 0.5943], ["N", 0.004, 0.8395, 0.5945], ["N", 0.999, 0.3375, 0.5943], ["Ga", 0.1673, 0.6683, 0.5528], ["Ga", 0.3333, 0.0001, 0.5527], ["Ga", 0.1667, 0.1668, 0.5525], ["Ga", 0.3328, 0.5009, 0.5523], ["Ga", 0.4998, 0.834, 0.553], ["Ga", 0.499, 0.3333, 0.552], ["Ga", 0.6667, 0.6675, 0.5518], ["Ga", 0.8338, 0.9998, 0.5523], ["Ga", 0.667, 0.1661, 0.552], ["Ga", 0.8347, 0.5009, 0.552], ["Ga", 0.0017, 0.835, 0.5524], ["Ga", 0.9997, 0.3341, 0.5522], ["N", 0.0, 0.5, 0.5384], ["N", 0.1667, 0.8333, 0.5384], ["N", 0.0, 0.0, 0.5384], ["N", 0.1667, 0.3333, 0.5384], ["N", 0.3333, 0.6667, 0.5384], ["N", 0.3333, 0.1667, 0.5384], ["N", 0.5, 0.5, 0.5384], ["N", 0.6667, 0.8333, 0.5384], ["N", 0.5, 0.0, 0.5384], ["N", 0.6667, 0.3333, 0.5384], ["N", 0.8333, 0.6667, 0.5384], ["N", 0.8333, 0.1667, 0.5384], ["Ga", 0.0, 0.5, 0.4959], ["Ga", 0.1667, 0.8333, 0.4959], ["Ga", 0.0, 0.0, 0.4959], ["Ga", 0.1667, 0.3333, 0.4959], ["Ga", 0.3333, 0.6667, 0.4959], ["Ga", 0.3333, 0.1667, 0.4959], ["Ga", 0.5, 0.5, 0.4959], ["Ga", 0.6667, 0.8333, 0.4959], ["Ga", 0.5, 0.0, 0.4959], ["Ga", 0.6667, 0.3333, 0.4959], ["Ga", 0.8333, 0.6667, 0.4959], ["Ga", 0.8333, 0.1667, 0.4959], ["N", 0.1667, 0.6667, 0.4821], ["N", 0.3333, 1.0, 0.4821], ["N", 0.1667, 0.1667, 0.4821], ["N", 0.3333, 0.5, 0.4821], ["N", 0.5, 0.8333, 0.4821], ["N", 0.5, 0.3333, 0.4821], ["N", 0.6667, 0.6667, 0.4821], ["N", 0.8333, 1.0, 0.4821], ["N", 0.6667, 0.1667, 0.4821], ["N", 0.8333, 0.5, 0.4821], ["N", 0.0, 0.8333, 0.4821], ["N", 1.0, 0.3333, 0.4821], ["Ga", 0.1667, 0.6667, 0.4396], ["Ga", 0.3333, 1.0, 0.4396], ["Ga", 0.1667, 0.1667, 0.4396], ["Ga", 0.3333, 0.5, 0.4396], ["Ga", 0.5, 0.8333, 0.4396], ["Ga", 0.5, 0.3333, 0.4396], ["Ga", 0.6667, 0.6667, 0.4396], ["Ga", 0.8333, 1.0, 0.4396], ["Ga", 0.6667, 0.1667, 0.4396], ["Ga", 0.8333, 0.5, 0.4396], ["Ga", 0.0, 0.8333, 0.4396], ["Ga", 1.0, 0.3333, 0.4396], ["N", 0.0, 0.5, 0.4257], ["N", 0.1667, 0.8333, 0.4257], ["N", 0.0, 0.0, 0.4257], ["N", 0.1667, 0.3333, 0.4257], ["N", 0.3333, 0.6667, 0.4257], ["N", 0.3333, 0.1667, 0.4257], ["N", 0.5, 0.5, 0.4257], ["N", 0.6667, 0.8333, 0.4257], ["N", 0.5, 0.0, 0.4257], ["N", 0.6667, 0.3333, 0.4257], ["N", 0.8333, 0.6667, 0.4257], ["N", 0.8333, 0.1667, 0.4257], ["Ga", 0.0, 0.5, 0.3833], ["Ga", 0.1667, 0.8333, 0.3833], ["Ga", 0.0, 0.0, 0.3833], ["Ga", 0.1667, 0.3333, 0.3833], ["Ga", 0.3333, 0.6667, 0.3833], ["Ga", 0.3333, 0.1667, 0.3833], ["Ga", 0.5, 0.5, 0.3833], ["Ga", 0.6667, 0.8333, 0.3833], ["Ga", 0.5, 0.0, 0.3833], ["Ga", 0.6667, 0.3333, 0.3833], ["Ga", 0.8333, 0.6667, 0.3833], ["Ga", 0.8333, 0.1667, 0.3833], ["N", 0.1667, 0.6667, 0.3694], ["N", 0.3333, 1.0, 0.3694], ["N", 0.1667, 0.1667, 0.3694], ["N", 0.3333, 0.5, 0.3694], ["N", 0.5, 0.8333, 0.3694], ["N", 0.5, 0.3333, 0.3694], ["N", 0.6667, 0.6667, 0.3694], ["N", 0.8333, 1.0, 0.3694], ["N", 0.6667, 0.1667, 0.3694], ["N", 0.8333, 0.5, 0.3694], ["N", 0.0, 0.8333, 0.3694], ["N", 1.0, 0.3333, 0.3694], ["H", 0.3333, 1.0, 0.3473], ["H", 0.1667, 0.1667, 0.3473], ["H", 0.3333, 0.5, 0.3473], ["H", 0.5, 0.8333, 0.3473], ["H", 0.6667, 0.6667, 0.3473], ["H", 0.6667, 0.1667, 0.3473], ["H", 0.8333, 0.5, 0.3473], ["H", 0.0, 0.8333, 0.3473], ["H", 1.0, 0.3333, 0.3473], ["Ga", 0.0017, 0.4978, 0.0008], ["Ga", 0.1656, 0.8299, 0.0008], ["Ga", 0.0044, 0.0006, 0.001], ["Ga", 0.1694, 0.3306, 0.9996], ["Ga", 0.3345, 0.6655, 0.0002], ["Ga", 0.3354, 0.1641, 0.9984], ["Ga", 0.5018, 0.4997, 0.9994], ["Ga", 0.6737, 0.831, 0.999], ["Ga", 0.5023, 0.9974, 0.0013], ["Ga", 0.6673, 0.3277, 0.0002], ["Ga", 0.8333, 0.6599, 0.0006], ["Ga", 0.8358, 0.1636, 0.001], ["N", 0.1678, 0.6637, 0.0147], ["N", 0.3342, 0.9963, 0.0137], ["N", 0.1702, 0.1664, 0.0145], ["N", 0.3344, 0.4986, 0.0137], ["N", 0.5046, 0.8297, 0.013], ["N", 0.5029, 0.3329, 0.013], ["N", 0.6689, 0.6643, 0.0142], ["N", 0.8353, 0.998, 0.0143], ["N", 0.6693, 0.1641, 0.0149], ["N", 0.8345, 0.4947, 0.0144], ["N", 0.9982, 0.83, 0.0138], ["N", 0.0023, 0.3313, 0.0137], ["Ga", 0.167, 0.6663, 0.0565], ["Ga", 0.3333, 0.0, 0.056], ["Ga", 0.1676, 0.1672, 0.0562], ["Ga", 0.3336, 0.4998, 0.056], ["Ga", 0.501, 0.8327, 0.0559], ["Ga", 0.5003, 0.3333, 0.0556], ["Ga", 0.6667, 0.6664, 0.0561], ["Ga", 0.8334, 0.9995, 0.0564], ["Ga", 0.6674, 0.1668, 0.0567], ["Ga", 0.8334, 0.4992, 0.0565], ["Ga", 0.9995, 0.8329, 0.0563], ["Ga", 0.0007, 0.3333, 0.0561], ["N", 0.0, 0.5, 0.0702], ["N", 0.1667, 0.8333, 0.0702], ["N", 0.0, 0.0, 0.0702], ["N", 0.1667, 0.3333, 0.0702], ["N", 0.3333, 0.6667, 0.0702], ["N", 0.3333, 0.1667, 0.0702], ["N", 0.5, 0.5, 0.0702], ["N", 0.6667, 0.8333, 0.0702], ["N", 0.5, 0.0, 0.0702], ["N", 0.6667, 0.3333, 0.0702], ["N", 0.8333, 0.6667, 0.0702], ["N", 0.8333, 0.1667, 0.0702], ["Ga", 0.0, 0.5, 0.1127], ["Ga", 0.1667, 0.8333, 0.1127], ["Ga", 0.0, 0.0, 0.1127], ["Ga", 0.1667, 0.3333, 0.1127], ["Ga", 0.3333, 0.6667, 0.1127], ["Ga", 0.3333, 0.1667, 0.1127], ["Ga", 0.5, 0.5, 0.1127], ["Ga", 0.6667, 0.8333, 0.1127], ["Ga", 0.5, 0.0, 0.1127], ["Ga", 0.6667, 0.3333, 0.1127], ["Ga", 0.8333, 0.6667, 0.1127], ["Ga", 0.8333, 0.1667, 0.1127], ["N", 0.1667, 0.6667, 0.1266], ["N", 0.3333, 1.0, 0.1266], ["N", 0.1667, 0.1667, 0.1266], ["N", 0.3333, 0.5, 0.1266], ["N", 0.5, 0.8333, 0.1266], ["N", 0.5, 0.3333, 0.1266], ["N", 0.6667, 0.6667, 0.1266], ["N", 0.8333, 1.0, 0.1266], ["N", 0.6667, 0.1667, 0.1266], ["N", 0.8333, 0.5, 0.1266], ["N", 0.0, 0.8333, 0.1266], ["N", 1.0, 0.3333, 0.1266], ["Ga", 0.1667, 0.6667, 0.169], ["Ga", 0.3333, 1.0, 0.169], ["Ga", 0.1667, 0.1667, 0.169], ["Ga", 0.3333, 0.5, 0.169], ["Ga", 0.5, 0.8333, 0.169], ["Ga", 0.5, 0.3333, 0.169], ["Ga", 0.6667, 0.6667, 0.169], ["Ga", 0.8333, 1.0, 0.169], ["Ga", 0.6667, 0.1667, 0.169], ["Ga", 0.8333, 0.5, 0.169], ["Ga", 0.0, 0.8333, 0.169], ["Ga", 1.0, 0.3333, 0.169], ["N", 0.0, 0.5, 0.1829], ["N", 0.1667, 0.8333, 0.1829], ["N", 0.0, 0.0, 0.1829], ["N", 0.1667, 0.3333, 0.1829], ["N", 0.3333, 0.6667, 0.1829], ["N", 0.3333, 0.1667, 0.1829], ["N", 0.5, 0.5, 0.1829], ["N", 0.6667, 0.8333, 0.1829], ["N", 0.5, 0.0, 0.1829], ["N", 0.6667, 0.3333, 0.1829], ["N", 0.8333, 0.6667, 0.1829], ["N", 0.8333, 0.1667, 0.1829], ["Ga", 0.0, 0.5, 0.2253], ["Ga", 0.1667, 0.8333, 0.2253], ["Ga", 0.0, 0.0, 0.2253], ["Ga", 0.1667, 0.3333, 0.2253], ["Ga", 0.3333, 0.6667, 0.2253], ["Ga", 0.3333, 0.1667, 0.2253], ["Ga", 0.5, 0.5, 0.2253], ["Ga", 0.6667, 0.8333, 0.2253], ["Ga", 0.5, 0.0, 0.2253], ["Ga", 0.6667, 0.3333, 0.2253], ["Ga", 0.8333, 0.6667, 0.2253], ["Ga", 0.8333, 0.1667, 0.2253], ["N", 0.1667, 0.6667, 0.2392], ["N", 0.3333, 1.0, 0.2392], ["N", 0.1667, 0.1667, 0.2392], ["N", 0.3333, 0.5, 0.2392], ["N", 0.5, 0.8333, 0.2392], ["N", 0.5, 0.3333, 0.2392], ["N", 0.6667, 0.6667, 0.2392], ["N", 0.8333, 1.0, 0.2392], ["N", 0.6667, 0.1667, 0.2392], ["N", 0.8333, 0.5, 0.2392], ["N", 0.0, 0.8333, 0.2392], ["N", 1.0, 0.3333, 0.2392], ["H", 0.3333, 1.0, 0.2614], ["H", 0.1667, 0.1667, 0.2614], ["H", 0.3333, 0.5, 0.2614], ["H", 0.5, 0.8333, 0.2614], ["H", 0.6667, 0.6667, 0.2614], ["H", 0.6667, 0.1667, 0.2614], ["H", 0.8333, 0.5, 0.2614], ["H", 0.0, 0.8333, 0.2614], ["H", 1.0, 0.3333, 0.2614], ["O", 0.7003, 0.6508, 0.6976], ["O", 0.2244, 0.8099, 0.9083], ["O", 0.1409, 0.3313, 0.648], ["O", 0.3016, 0.4445, 0.6949], ["O", 0.1439, 0.1524, 0.6944], ["Sc", 0.5062, 0.8521, 0.6677], ["O", 0.1709, 0.03, 0.8988], ["O", 0.9888, 0.8307, 0.6911], ["O", 0.6887, 0.3091, 0.9601], ["O", 0.5192, 0.5375, 0.803], ["O", 0.4883, 0.6998, 0.7004], ["O", 0.5116, 0.0281, 0.6498], ["O", 0.3738, 0.5537, 0.8455], ["O", 0.589, 0.8374, 0.8066], ["O", 0.9871, 0.3187, 0.696], ["O", 0.1462, 0.3857, 0.8044], ["Ta", 0.9717, 0.2881, 0.786], ["Ta", 0.5118, 0.2099, 0.6706], ["Ta", 0.671, 0.1312, 0.9357], ["O", 0.9616, 0.3871, 0.7558], ["O", 0.3136, 0.668, 0.9597], ["O", 0.4284, 0.6721, 0.761], ["O", 0.0134, 0.0221, 0.9612], ["Ta", 0.3229, 0.4061, 0.8151], ["O", 0.4231, 0.2038, 0.747], ["Ta", 0.7917, 0.6024, 0.7283], ["O", 0.8889, 0.8387, 0.9138], ["O", 0.975, 0.6313, 0.9153], ["Sc", 0.8289, 0.3406, 0.7204], ["O", 0.4581, 0.8475, 0.8693], ["Sc", 0.9301, 0.7688, 0.825], ["O", 0.4916, 0.9154, 0.7099], ["O", 0.0642, 0.8294, 0.8611], ["O", 0.8809, 0.5342, 0.7016], ["O", 0.8442, 0.1578, 0.96], ["O", 0.2091, 0.6403, 0.7096], ["O", 0.8563, 0.0144, 0.6995], ["Sc", 0.9848, 0.6683, 0.6675], ["O", 0.7988, 0.6056, 0.9616], ["O", 0.7176, 0.0054, 0.9167], ["O", 0.1368, 0.7888, 0.9622], ["O", 0.7874, 0.7923, 0.8014], ["O", 0.8408, 0.6878, 0.6458], ["Sc", 0.6668, 0.6495, 0.9353], ["Ta", 0.5012, 0.7054, 0.8687], ["O", 0.1595, 0.9777, 0.7274], ["O", 0.6824, 0.7876, 0.8563], ["O", 0.0684, 0.7665, 0.7985], ["O", 0.1731, 0.027, 0.7808], ["Ta", 0.6045, 0.7122, 0.7813], ["O", 0.2833, 0.2545, 0.8374], ["O", 0.6881, 0.5003, 0.9119], ["Ta", 0.1659, 0.9987, 0.6823], ["Ta", 0.8338, 0.0404, 0.7392], ["Ta", 0.1381, 0.8627, 0.7633], ["O", 0.6553, 0.2575, 0.8588], ["O", 0.0332, 0.5325, 0.6487], ["Ta", 0.166, 0.6671, 0.9376], ["O", 0.1721, 0.3383, 0.9593], ["O", 0.8831, 0.3466, 0.8139], ["O", 0.9566, 0.9768, 0.8383], ["Sc", 0.2077, 0.1802, 0.9331], ["O", 0.9996, 0.4966, 0.9593], ["O", 0.0185, 0.1664, 0.754], ["O", 0.3285, 0.1532, 0.6495], ["O", 0.5412, 0.0158, 0.9623], ["O", 0.7368, 0.1343, 0.7414], ["O", 0.9474, 0.7368, 0.748], ["O", 0.3369, 0.6813, 0.6501], ["O", 0.7188, 0.8598, 0.7511], ["Ta", 0.7456, 0.3823, 0.8291], ["O", 0.314, 0.346, 0.9105], ["Sc", 0.5355, 0.3832, 0.7685], ["O", 0.6659, 0.8409, 0.6489], ["O", 0.8272, 0.3181, 0.9166], ["Sc", 0.8207, 0.83, 0.6714], ["Sc", 0.0124, 0.3272, 0.933], ["O", 0.5112, 0.6531, 0.9067], ["Ta", 0.4871, 0.523, 0.6856], ["O", 0.1634, 0.512, 0.9157], ["Sc", 0.2009, 0.0615, 0.8546], ["Ta", 0.0647, 0.8305, 0.9006], ["Ta", 0.7779, 0.9513, 0.8265], ["Sc", 0.4781, 0.0744, 0.73], ["O", 0.3298, 0.1636, 0.96], ["O", 0.6084, 0.3301, 0.8023], ["O", 0.6485, 0.3262, 0.6449], ["Ta", 0.8084, 0.4733, 0.9337], ["O", 0.6337, 0.5863, 0.7524], ["O", 0.3106, 0.8619, 0.752], ["O", 0.0032, 0.1536, 0.915], ["O", 0.3752, 0.044, 0.8512], ["O", 0.5407, 0.0962, 0.9047], ["O", 0.3555, 0.0484, 0.6944], ["Sc", 0.3378, 0.4977, 0.9327], ["Ta", 0.3771, 0.7415, 0.7288], ["O", 0.4951, 0.5269, 0.6464], ["O", 0.6977, 0.0442, 0.8477], ["Ta", 0.0017, 0.1875, 0.6725], ["O", 0.0048, 0.0093, 0.6506], ["O", 0.5027, 0.3608, 0.6915], ["Ta", 0.5363, 0.0532, 0.8656], ["O", 0.3257, 0.3335, 0.7771], ["O", 0.724, 0.8354, 0.9596], ["O", 0.8175, 0.5681, 0.8378], ["O", 0.7244, 0.4221, 0.745], ["O", 0.8567, 0.152, 0.647], ["Sc", 0.2189, 0.1655, 0.7479], ["O", 0.5039, 0.5361, 0.9602], ["Ta", 0.8703, 0.9848, 0.9332], ["O", 0.6286, 0.2098, 0.7013], ["O", 0.8449, 0.0912, 0.7954], ["O", 0.1571, 0.8551, 0.6511], ["Sc", 0.1788, 0.5117, 0.6748]]}, "structure_after_r2scan": {"lattice_angstrom": [[9.567, 5.524, 0.0], [-9.567, 5.524, 0.0], [0.0, 0.0, 46.1]], "sites_fractional": [["Ga", 0.0038, 0.5033, 0.609], ["Ga", 0.1693, 0.8399, 0.6104], ["Ga", 0.9999, 0.0003, 0.6095], ["Ga", 0.164, 0.3339, 0.608], ["Ga", 0.332, 0.6698, 0.6095], ["Ga", 0.3314, 0.1676, 0.6093], ["Ga", 0.4986, 0.5026, 0.6072], ["Ga", 0.667, 0.8351, 0.6085], ["Ga", 0.5023, 0.0074, 0.6094], ["Ga", 0.668, 0.3363, 0.6058], ["Ga", 0.8328, 0.6694, 0.6064], ["Ga", 0.8338, 0.1657, 0.6081], ["N", 0.1684, 0.6732, 0.5951], ["N", 0.3345, 0.0032, 0.595], ["N", 0.1658, 0.1678, 0.5953], ["N", 0.33, 0.5018, 0.5949], ["N", 0.5002, 0.8373, 0.5957], ["N", 0.497, 0.3348, 0.5944], ["N", 0.6651, 0.6684, 0.5939], ["N", 0.8344, 0.9991, 0.5944], ["N", 0.6696, 0.1684, 0.5942], ["N", 0.8366, 0.503, 0.5945], ["N", 0.0031, 0.8375, 0.5945], ["N", 0.9987, 0.3353, 0.5945], ["Ga", 0.1672, 0.6682, 0.5528], ["Ga", 0.3332, 0.9999, 0.5527], ["Ga", 0.1665, 0.1665, 0.5527], ["Ga", 0.3325, 0.5005, 0.5524], ["Ga", 0.4999, 0.834, 0.5529], ["Ga", 0.4987, 0.3331, 0.5521], ["Ga", 0.6665, 0.6673, 0.5519], ["Ga", 0.8338, 0.9996, 0.5524], ["Ga", 0.667, 0.166, 0.5521], ["Ga", 0.8346, 0.5006, 0.5521], ["Ga", 0.0015, 0.8347, 0.5525], ["Ga", 0.9996, 0.3338, 0.5523], ["N", 0.0, 0.5, 0.5384], ["N", 0.1667, 0.8333, 0.5384], ["N", 0.0, 0.0, 0.5384], ["N", 0.1667, 0.3333, 0.5384], ["N", 0.3333, 0.6667, 0.5384], ["N", 0.3333, 0.1667, 0.5384], ["N", 0.5, 0.5, 0.5384], ["N", 0.6667, 0.8333, 0.5384], ["N", 0.5, 0.0, 0.5384], ["N", 0.6667, 0.3333, 0.5384], ["N", 0.8333, 0.6667, 0.5384], ["N", 0.8333, 0.1667, 0.5384], ["Ga", 0.0, 0.5, 0.4959], ["Ga", 0.1667, 0.8333, 0.4959], ["Ga", 0.0, 0.0, 0.4959], ["Ga", 0.1667, 0.3333, 0.4959], ["Ga", 0.3333, 0.6667, 0.4959], ["Ga", 0.3333, 0.1667, 0.4959], ["Ga", 0.5, 0.5, 0.4959], ["Ga", 0.6667, 0.8333, 0.4959], ["Ga", 0.5, 0.0, 0.4959], ["Ga", 0.6667, 0.3333, 0.4959], ["Ga", 0.8333, 0.6667, 0.4959], ["Ga", 0.8333, 0.1667, 0.4959], ["N", 0.1667, 0.6667, 0.4821], ["N", 0.3333, 1.0, 0.4821], ["N", 0.1667, 0.1667, 0.4821], ["N", 0.3333, 0.5, 0.4821], ["N", 0.5, 0.8333, 0.4821], ["N", 0.5, 0.3333, 0.4821], ["N", 0.6667, 0.6667, 0.4821], ["N", 0.8333, 1.0, 0.4821], ["N", 0.6667, 0.1667, 0.4821], ["N", 0.8333, 0.5, 0.4821], ["N", 0.0, 0.8333, 0.4821], ["N", 1.0, 0.3333, 0.4821], ["Ga", 0.1667, 0.6667, 0.4396], ["Ga", 0.3333, 1.0, 0.4396], ["Ga", 0.1667, 0.1667, 0.4396], ["Ga", 0.3333, 0.5, 0.4396], ["Ga", 0.5, 0.8333, 0.4396], ["Ga", 0.5, 0.3333, 0.4396], ["Ga", 0.6667, 0.6667, 0.4396], ["Ga", 0.8333, 1.0, 0.4396], ["Ga", 0.6667, 0.1667, 0.4396], ["Ga", 0.8333, 0.5, 0.4396], ["Ga", 0.0, 0.8333, 0.4396], ["Ga", 1.0, 0.3333, 0.4396], ["N", 0.0, 0.5, 0.4257], ["N", 0.1667, 0.8333, 0.4257], ["N", 0.0, 0.0, 0.4257], ["N", 0.1667, 0.3333, 0.4257], ["N", 0.3333, 0.6667, 0.4257], ["N", 0.3333, 0.1667, 0.4257], ["N", 0.5, 0.5, 0.4257], ["N", 0.6667, 0.8333, 0.4257], ["N", 0.5, 0.0, 0.4257], ["N", 0.6667, 0.3333, 0.4257], ["N", 0.8333, 0.6667, 0.4257], ["N", 0.8333, 0.1667, 0.4257], ["Ga", 0.0, 0.5, 0.3833], ["Ga", 0.1667, 0.8333, 0.3833], ["Ga", 0.0, 0.0, 0.3833], ["Ga", 0.1667, 0.3333, 0.3833], ["Ga", 0.3333, 0.6667, 0.3833], ["Ga", 0.3333, 0.1667, 0.3833], ["Ga", 0.5, 0.5, 0.3833], ["Ga", 0.6667, 0.8333, 0.3833], ["Ga", 0.5, 0.0, 0.3833], ["Ga", 0.6667, 0.3333, 0.3833], ["Ga", 0.8333, 0.6667, 0.3833], ["Ga", 0.8333, 0.1667, 0.3833], ["N", 0.1667, 0.6667, 0.3694], ["N", 0.3333, 1.0, 0.3694], ["N", 0.1667, 0.1667, 0.3694], ["N", 0.3333, 0.5, 0.3694], ["N", 0.5, 0.8333, 0.3694], ["N", 0.5, 0.3333, 0.3694], ["N", 0.6667, 0.6667, 0.3694], ["N", 0.8333, 1.0, 0.3694], ["N", 0.6667, 0.1667, 0.3694], ["N", 0.8333, 0.5, 0.3694], ["N", 0.0, 0.8333, 0.3694], ["N", 1.0, 0.3333, 0.3694], ["H", 0.3333, 1.0, 0.3473], ["H", 0.1667, 0.1667, 0.3473], ["H", 0.3333, 0.5, 0.3473], ["H", 0.5, 0.8333, 0.3473], ["H", 0.6667, 0.6667, 0.3473], ["H", 0.6667, 0.1667, 0.3473], ["H", 0.8333, 0.5, 0.3473], ["H", 0.0, 0.8333, 0.3473], ["H", 1.0, 0.3333, 0.3473], ["Ga", 0.9998, 0.4982, 0.0007], ["Ga", 0.1638, 0.8301, 0.0009], ["Ga", 0.0027, 0.0013, 0.0009], ["Ga", 0.1673, 0.3308, 0.9995], ["Ga", 0.3323, 0.6658, 0.0], ["Ga", 0.3329, 0.1645, 0.9982], ["Ga", 0.4995, 0.5003, 0.9994], ["Ga", 0.6719, 0.8315, 0.9992], ["Ga", 0.5004, 0.998, 0.0012], ["Ga", 0.6654, 0.3278, 0.0003], ["Ga", 0.831, 0.66, 0.0007], ["Ga", 0.8335, 0.1639, 0.0007], ["N", 0.166, 0.6637, 0.0147], ["N", 0.3327, 0.9969, 0.0136], ["N", 0.1683, 0.167, 0.0144], ["N", 0.3323, 0.4991, 0.0136], ["N", 0.5028, 0.8302, 0.0128], ["N", 0.5011, 0.3333, 0.0129], ["N", 0.6671, 0.6648, 0.0141], ["N", 0.8339, 0.9987, 0.0142], ["N", 0.6678, 0.1643, 0.0148], ["N", 0.8328, 0.4949, 0.0144], ["N", 0.9964, 0.8305, 0.0137], ["N", 0.0003, 0.3315, 0.0135], ["Ga", 0.1667, 0.6662, 0.0566], ["Ga", 0.3332, 0.0002, 0.056], ["Ga", 0.1674, 0.1672, 0.0562], ["Ga", 0.3331, 0.4997, 0.0559], ["Ga", 0.5007, 0.8326, 0.0558], ["Ga", 0.4999, 0.3334, 0.0556], ["Ga", 0.6665, 0.6665, 0.0562], ["Ga", 0.8332, 0.9997, 0.0563], ["Ga", 0.6672, 0.1668, 0.0567], ["Ga", 0.8332, 0.4992, 0.0565], ["Ga", 0.9992, 0.833, 0.0562], ["Ga", 0.0004, 0.3332, 0.0561], ["N", 0.0, 0.5, 0.0702], ["N", 0.1667, 0.8333, 0.0702], ["N", 0.0, 0.0, 0.0702], ["N", 0.1667, 0.3333, 0.0702], ["N", 0.3333, 0.6667, 0.0702], ["N", 0.3333, 0.1667, 0.0702], ["N", 0.5, 0.5, 0.0702], ["N", 0.6667, 0.8333, 0.0702], ["N", 0.5, 0.0, 0.0702], ["N", 0.6667, 0.3333, 0.0702], ["N", 0.8333, 0.6667, 0.0702], ["N", 0.8333, 0.1667, 0.0702], ["Ga", 0.0, 0.5, 0.1127], ["Ga", 0.1667, 0.8333, 0.1127], ["Ga", 0.0, 0.0, 0.1127], ["Ga", 0.1667, 0.3333, 0.1127], ["Ga", 0.3333, 0.6667, 0.1127], ["Ga", 0.3333, 0.1667, 0.1127], ["Ga", 0.5, 0.5, 0.1127], ["Ga", 0.6667, 0.8333, 0.1127], ["Ga", 0.5, 0.0, 0.1127], ["Ga", 0.6667, 0.3333, 0.1127], ["Ga", 0.8333, 0.6667, 0.1127], ["Ga", 0.8333, 0.1667, 0.1127], ["N", 0.1667, 0.6667, 0.1266], ["N", 0.3333, 1.0, 0.1266], ["N", 0.1667, 0.1667, 0.1266], ["N", 0.3333, 0.5, 0.1266], ["N", 0.5, 0.8333, 0.1266], ["N", 0.5, 0.3333, 0.1266], ["N", 0.6667, 0.6667, 0.1266], ["N", 0.8333, 1.0, 0.1266], ["N", 0.6667, 0.1667, 0.1266], ["N", 0.8333, 0.5, 0.1266], ["N", 0.0, 0.8333, 0.1266], ["N", 1.0, 0.3333, 0.1266], ["Ga", 0.1667, 0.6667, 0.169], ["Ga", 0.3333, 1.0, 0.169], ["Ga", 0.1667, 0.1667, 0.169], ["Ga", 0.3333, 0.5, 0.169], ["Ga", 0.5, 0.8333, 0.169], ["Ga", 0.5, 0.3333, 0.169], ["Ga", 0.6667, 0.6667, 0.169], ["Ga", 0.8333, 1.0, 0.169], ["Ga", 0.6667, 0.1667, 0.169], ["Ga", 0.8333, 0.5, 0.169], ["Ga", 0.0, 0.8333, 0.169], ["Ga", 1.0, 0.3333, 0.169], ["N", 0.0, 0.5, 0.1829], ["N", 0.1667, 0.8333, 0.1829], ["N", 0.0, 0.0, 0.1829], ["N", 0.1667, 0.3333, 0.1829], ["N", 0.3333, 0.6667, 0.1829], ["N", 0.3333, 0.1667, 0.1829], ["N", 0.5, 0.5, 0.1829], ["N", 0.6667, 0.8333, 0.1829], ["N", 0.5, 0.0, 0.1829], ["N", 0.6667, 0.3333, 0.1829], ["N", 0.8333, 0.6667, 0.1829], ["N", 0.8333, 0.1667, 0.1829], ["Ga", 0.0, 0.5, 0.2253], ["Ga", 0.1667, 0.8333, 0.2253], ["Ga", 0.0, 0.0, 0.2253], ["Ga", 0.1667, 0.3333, 0.2253], ["Ga", 0.3333, 0.6667, 0.2253], ["Ga", 0.3333, 0.1667, 0.2253], ["Ga", 0.5, 0.5, 0.2253], ["Ga", 0.6667, 0.8333, 0.2253], ["Ga", 0.5, 0.0, 0.2253], ["Ga", 0.6667, 0.3333, 0.2253], ["Ga", 0.8333, 0.6667, 0.2253], ["Ga", 0.8333, 0.1667, 0.2253], ["N", 0.1667, 0.6667, 0.2392], ["N", 0.3333, 1.0, 0.2392], ["N", 0.1667, 0.1667, 0.2392], ["N", 0.3333, 0.5, 0.2392], ["N", 0.5, 0.8333, 0.2392], ["N", 0.5, 0.3333, 0.2392], ["N", 0.6667, 0.6667, 0.2392], ["N", 0.8333, 1.0, 0.2392], ["N", 0.6667, 0.1667, 0.2392], ["N", 0.8333, 0.5, 0.2392], ["N", 0.0, 0.8333, 0.2392], ["N", 1.0, 0.3333, 0.2392], ["H", 0.3333, 1.0, 0.2614], ["H", 0.1667, 0.1667, 0.2614], ["H", 0.3333, 0.5, 0.2614], ["H", 0.5, 0.8333, 0.2614], ["H", 0.6667, 0.6667, 0.2614], ["H", 0.6667, 0.1667, 0.2614], ["H", 0.8333, 0.5, 0.2614], ["H", 0.0, 0.8333, 0.2614], ["H", 1.0, 0.3333, 0.2614], ["O", 0.6992, 0.6459, 0.6975], ["O", 0.2166, 0.8094, 0.9082], ["O", 0.1397, 0.3241, 0.6483], ["O", 0.3006, 0.4375, 0.6951], ["O", 0.142, 0.1442, 0.6945], ["Sc", 0.5042, 0.8457, 0.6679], ["O", 0.1619, 0.0269, 0.8969], ["O", 0.9867, 0.8237, 0.6912], ["O", 0.6826, 0.3078, 0.9601], ["O", 0.5162, 0.5252, 0.8022], ["O", 0.4853, 0.6932, 0.7002], ["O", 0.5091, 0.0222, 0.6497], ["O", 0.3715, 0.5445, 0.8445], ["O", 0.5828, 0.8258, 0.8055], ["O", 0.9858, 0.3131, 0.696], ["O", 0.1424, 0.3752, 0.8039], ["Ta", 0.9696, 0.2769, 0.7849], ["Ta", 0.5093, 0.2021, 0.6705], ["Ta", 0.6644, 0.13, 0.9353], ["O", 0.96, 0.3777, 0.7553], ["O", 0.3068, 0.6661, 0.9597], ["O", 0.4225, 0.6594, 0.7606], ["O", 0.0082, 0.0221, 0.9611], ["Ta", 0.3193, 0.396, 0.8144], ["O", 0.4204, 0.192, 0.7466], ["Ta", 0.7895, 0.5943, 0.7279], ["O", 0.883, 0.8376, 0.9138], ["O", 0.9688, 0.6298, 0.9156], ["Sc", 0.8278, 0.3346, 0.7198], ["O", 0.4537, 0.8386, 0.8689], ["Sc", 0.9223, 0.7548, 0.824], ["O", 0.4867, 0.9063, 0.71], ["O", 0.0532, 0.8192, 0.8606], ["O", 0.8781, 0.5268, 0.7011], ["O", 0.8384, 0.1568, 0.9597], ["O", 0.2039, 0.6307, 0.7093], ["O", 0.8551, 0.0096, 0.7], ["Sc", 0.9838, 0.663, 0.6675], ["O", 0.7933, 0.6049, 0.9618], ["O", 0.7126, 0.0045, 0.9167], ["O", 0.1328, 0.7874, 0.9625], ["O", 0.7811, 0.7794, 0.8006], ["O", 0.8403, 0.6834, 0.6458], ["Sc", 0.6609, 0.6489, 0.9354], ["Ta", 0.4968, 0.6967, 0.8679], ["O", 0.1575, 0.9662, 0.7272], ["O", 0.6784, 0.7803, 0.8557], ["O", 0.0662, 0.7577, 0.7985], ["O", 0.17, 0.0175, 0.7806], ["Ta", 0.599, 0.6995, 0.7804], ["O", 0.279, 0.2446, 0.8367], ["O", 0.6809, 0.4986, 0.9122], ["Ta", 0.166, 0.9922, 0.6825], ["Ta", 0.827, 0.0311, 0.74], ["Ta", 0.1359, 0.853, 0.7632], ["O", 0.649, 0.246, 0.8579], ["O", 0.0331, 0.5279, 0.6486], ["Ta", 0.1596, 0.6663, 0.9375], ["O", 0.166, 0.3374, 0.9591], ["O", 0.8746, 0.3277, 0.8128], ["O", 0.9519, 0.9699, 0.8365], ["Sc", 0.202, 0.1785, 0.9321], ["O", 0.9937, 0.4949, 0.9593], ["O", 0.0153, 0.158, 0.7534], ["O", 0.3268, 0.1489, 0.6496], ["O", 0.5355, 0.0158, 0.9621], ["O", 0.7276, 0.1235, 0.7412], ["O", 0.9435, 0.7261, 0.7483], ["O", 0.336, 0.6767, 0.6498], ["O", 0.7121, 0.8483, 0.7502], ["Ta", 0.7394, 0.3669, 0.8276], ["O", 0.3077, 0.3458, 0.9104], ["Sc", 0.5318, 0.3723, 0.7678], ["O", 0.6655, 0.8372, 0.6489], ["O", 0.8199, 0.3165, 0.9167], ["Sc", 0.8193, 0.8248, 0.6717], ["Sc", 0.0068, 0.3267, 0.9328], ["O", 0.5068, 0.6485, 0.9062], ["Ta", 0.4861, 0.5156, 0.686], ["O", 0.1576, 0.5114, 0.9157], ["Sc", 0.1918, 0.05, 0.8526], ["Ta", 0.0562, 0.8278, 0.9], ["Ta", 0.7708, 0.9408, 0.8253], ["Sc", 0.4858, 0.0694, 0.7303], ["O", 0.3223, 0.163, 0.9599], ["O", 0.6018, 0.3117, 0.8009], ["O", 0.6446, 0.3201, 0.6447], ["Ta", 0.8017, 0.4724, 0.934], ["O", 0.6276, 0.5748, 0.7512], ["O", 0.307, 0.8501, 0.7523], ["O", 0.9978, 0.1528, 0.9149], ["O", 0.3673, 0.0319, 0.8504], ["O", 0.5332, 0.0886, 0.904], ["O", 0.3556, 0.0426, 0.6946], ["Sc", 0.3324, 0.4977, 0.9326], ["Ta", 0.3711, 0.7313, 0.7287], ["O", 0.4943, 0.5211, 0.6468], ["O", 0.6914, 0.0341, 0.8462], ["Ta", 0.9981, 0.1802, 0.6728], ["O", 0.0017, 0.0035, 0.6507], ["O", 0.5028, 0.354, 0.6919], ["Ta", 0.5289, 0.0434, 0.865], ["O", 0.3221, 0.3221, 0.7764], ["O", 0.7187, 0.8354, 0.9596], ["O", 0.8116, 0.5532, 0.8357], ["O", 0.7229, 0.4138, 0.7445], ["O", 0.8552, 0.1485, 0.6472], ["Sc", 0.216, 0.1549, 0.7475], ["O", 0.4984, 0.5362, 0.9603], ["Ta", 0.8645, 0.9842, 0.9332], ["O", 0.629, 0.2037, 0.7008], ["O", 0.8363, 0.0761, 0.7926], ["O", 0.1564, 0.8508, 0.651], ["Sc", 0.1794, 0.5058, 0.6744]]}, "definitions": "The barrier for holes is the channel's valence edge less the insulator's, and that for electrons is the insulator's conduction edge less the channel's. By our own rule, the glass's valence edge passes over one filled level for every 20 anions, which in oxides usually puts it 0.2 to 0.7 eV under the highest, and with nitrogen can put it further. Its conduction edge passes over up to as many empty levels that are spread over fewer than ten atoms.", "run_times": ["r²SCAN and HSE06 on the channel's crystal (4 atoms): 11 s on 16 vCPUs (Intel Xeon).", "melt, quench and vibrations of the glass with PET-MAD, 6 runs (99 atoms): 2,067 to 2,148 s each on 4 vCPUs (AMD EPYC).", "r²SCAN relaxation of the glass in the DFT code, 6 runs (99 atoms): 135 to 538 s each on 16 vCPUs (AMD EPYC, Intel Xeon).", "levels of the glass in the DFT code, once with HSE06 and twice with dielectric-dependent PBE0, 6 runs (99 atoms): 218 to 419 s each on 16 vCPUs (AMD EPYC).", "melt and quench of the insulator on the channel with PET-MAD, 10 runs (282 atoms): 587 to 1,859 s each on 16 vCPUs (AMD EPYC, Intel Xeon).", "r²SCAN relaxation of the stack in the DFT code, 10 runs (372 atoms): 340 to 882 s each on 16 vCPUs (AMD EPYC, Intel Xeon)."]}